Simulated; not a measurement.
{"formula": "YMgAlSe4", "space_group": "Imma", "property": "point defect", "of": {"defect": "Y on Mg's site"}, "method": {"name": "HSE06 supercell at one k-point, with the atoms held where r²SCAN+rVV10 left them after a search in PBEsol, and corrected for its size", "program": "VASP 6.6.1, with our DFT code for the band gap and the permittivities, and pydefect 0.10.1 for the correction"}, "notes": ["Charges from +1 to −1 were calculated, in a supercell of 56 atoms whose images lie 11.1 Å apart. There, at one mean-value k-point, away from Γ, VASP relaxed ten defect structures with PBEsol, and then, with r²SCAN+rVV10, the best at each charge that the defect held. A relaxation stops, often at its first step in the second functional, once it is predicted to gain under 4 meV more in the first or 8 meV in the second, and that gain is counted. One that runs out of steps may have up to 50 meV left. The size correction (after Kumagai and Oba) uses a static permittivity of 11.8 to 13.5 by axis.", "Only the nearest neighbours are listed, so longer bonds may be left out.", "A shallow level's depth isn't the hybrid's own, since the model takes its mass and permittivity from the study in r²SCAN."], "caution": "Some of these results are doubtful; see the notes after them.", "values": {"host_band_gap_eV": 1.4, "stable_charges": [1, 0], "transition_levels": [{"charges": "+1/0", "above_valence_band_eV": 1.37, "below_conduction_band_eV": 0.02, "kind": "shallow donor"}]}, "structure": {"cell": {"a": 7.867, "b": 7.874, "c": 11.121}, "sites": [["Y", "4c", 0.25, 0.25, 0.25], ["Mg", "4a", 0, 0, 0], ["Al", "4e", 0, 0.25, 0.619], ["Se", "8h", 0, 0.0065, 0.7524], ["Se", "8i", 0.2408, 0.25, 0.9963]], "relaxed_in": "r²SCAN+rVV10", "starting_structure": "a calculated one from the Alexandria database"}, "ground_state": {"method": "r²SCAN+rVV10", "program": "our DFT code", "energy_above_hull_meV_per_atom": 58, "magnetic_order": "none"}, "notes_on_the_results": {"notes": ["VASP then ran HSE06 on two of the defect's structures and on the perfect cell, with the atoms held. Those are the states that were stable in r²SCAN or might become so, and the hybrid hasn't tested any other charge. The valence-band top is the perfect cell's highest level, moved by r²SCAN's step from its k-point to the true top, and the gap of 1.4 eV is HSE06's by our DFT code.", "As the Fermi level rises through the gap, the defect's charge goes from +1 to 0. (+1/0) is shallow: no deeper state of its electron was found, and a hydrogen-like model with a calculated band mass of 0.26 free-electron masses binds it by roughly 0.023 eV. No negative state was found to be stable in the gap.", "Counting from the valence-band top, the study from r²SCAN+rVV10's energies, in the same gap, has (+1/0) shallow, about 0.023 eV from the conduction-band bottom by a hydrogen-like model.", "At a charge of +1, it has 6 Se at 2.82 Å, where Mg had 6 Se at 2.74 Å.", "At a charge of −1 the extra electrons spread widely from each of the search's usual starting structures that settled in PBEsol, whose conduction band lies too low. So four distorted starting structures were relaxed again at a k-point where that band lies 0.71 eV higher. None gave a settled structure with those electrons localised in the gap. A DX centre isn't ruled out.", "The remaining notes are on the crystal's structure and ground state.", "At its size, the gap in r²SCAN+rVV10 is typically 20 to 40% too narrow, by our tests, and can be under half the real one."], "on_the_method": {"known_error": "This sort of defect wasn't checked systematically, but donors' levels deeper than 0.1 eV were 0.3 eV from measured ones on average, and anion vacancies' 0.5 eV."}}, "run_times": {"this_property": ["Our DFT code, r²SCAN single point, 2 runs (14 atoms): 8 s (3×3×3 k-mesh) and 18 s (5×5×5 k-mesh) on 4 vCPUs (AMD EPYC).", "Our DFT code, r²SCAN single point with band energies (14 atoms, 3×3×3 k-mesh, bands at 47 k-points): 10 s on 16 vCPUs (AMD EPYC).", "Our DFT code, r²SCAN single point with band energies, 2 runs (14 atoms): 11 s (3×3×3 k-mesh, bands at 5 k-points) and 13 s (4×4×4 k-mesh, bands at 4 k-points) on 4 vCPUs.", "Our DFT code, HSE06 single point (14 atoms, 48 k-points): 2.2 min on 16 vCPUs (Intel Xeon).", "Our DFT code, r²SCAN DFPT Γ-point phonons, permittivity and Born charges with their ground state (14 atoms, 72 k-points, further k-points of its own for the field's response): 60 s on 16 vCPUs (AMD EPYC).", "pydefect, finite-size charge corrections, 11 runs: 2 s each on 4 vCPUs, summing to 22 s.", "Its runs, timed or not, include those on the perfect crystal, and the semilocal search for the defect's structures."]}}